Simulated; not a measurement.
{"formula": "Ca3PCl3", "space_group": "Pm-3m", "property": "effective masses", "method": {"name": "r²SCAN+rVV10 without spin–orbit coupling or phonons, as the bare bands' conductivity masses, averaged over each edge's carriers at 300 K", "program": "The DFT code and BoltzTraP2 26.3.1", "known_error": "In our tests against HSE06 with spin–orbit coupling, r²SCAN's mean masses were 8% off for the electrons of 12 semiconductors and 13% off for the holes of nine, which were mostly too light."}, "notes": ["The distance to the next band is the least at one k-point, among the states within 0.1 eV of the edge.", "The remaining notes are on the crystal's structure and ground state.", "The gap in r²SCAN+rVV10 is typically 20 to 30% too narrow, by our tests."], "caution": "The crystal's structure or ground state is in some doubt; see the notes after the results.", "structure": {"cell": {"a": 5.655}, "sites": [["Ca", "3c", 0, 0.5, 0.5], ["P", "1b", 0.5, 0.5, 0.5], ["Cl", "3d", 0.5, 0, 0]], "relaxed_in": "r²SCAN+rVV10", "starting_structure": "a measured one from the Crystallography Open Database"}, "values": {"electron_mass_mₑ": 0.54, "electron_density_of_states_mass_mₑ": 1.3, "effective_density_of_conduction_states_at_300_K_per_cm3": 3.8e+19, "conduction_bottom_at": "Γ", "distance_to_the_next_conduction_band_eV": 0.0, "hole_mass_mₑ": 0.61, "hole_density_of_states_mass_mₑ": 1.2, "effective_density_of_valence_states_at_300_K_per_cm3": 3.4e+19, "valence_top_at": "Γ", "distance_to_the_next_valence_band_eV": 0.0}, "ground_state": {"method": "r²SCAN+rVV10", "program": "dft", "energy_above_hull_meV_per_atom": 0, "magnetic_order": "none"}, "notes_on_the_results": {"notes": ["Three bands meet at the conduction bottom.", "Three bands meet at the valence top.", "The remaining notes are on the crystal's structure and ground state.", "Learned potentials relaxed some other structures of this formula and put them higher, and DFT didn't calculate them, so one may still be lower."]}, "run_times": {"this_property": ["r²SCAN+rVV10 single point with band energies, 4 runs (7 atoms, 54 k-points): from 5 s (bands at 28 k-points) to 13 s (bands at 85 k-points) on 4 vCPUs (AMD EPYC), summing to 37 s.", "r²SCAN+rVV10 single point with band energies, 2 runs (7 atoms, 54 k-points, bands at 320 k-points): 7 s each on 16 vCPUs (AMD EPYC).", "BoltzTraP2, band interpolation and Boltzmann transport (7 atoms, 6 bands, 192 irreducible k-points): 18 s on 4 vCPUs (Intel Xeon).", "Together these used 7.4 vCPU-minutes."]}}